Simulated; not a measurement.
{"formula": "MnPt9Sn2", "space_group": "P4/mmm", "property": "Bader charges", "method": {"name": "r²SCAN, with Bader's analysis of the density", "program": "our DFT code", "known_error": "In our tests on over 100 crystals, our DFT code's and VASP's mean charges of an element differed by 0.01 e in the median, and by about 0.3 e at most, in perchlorates, where our DFT code's match a calculation with all the electrons."}, "notes": ["Sites are numbered by element in the order of the structure's list, and are given only where an element's atoms differ by 0.05 e or more.", "A Bader charge is not an oxidation state: in a salt it's usually smaller, and in an alloy it also counts how the atoms share the space.", "Our own script averages the atoms' charges, and gives any maximum of the density on a bond between two like atoms of a non-metal or metalloid to those atoms.", "Electrons between the atoms, as in an electride, count as an atom's unless the density has a maximum there.", "The values leave out spin–orbit coupling.", "The remaining notes are on the crystal's structure and ground state.", "r²SCAN can give a metal moments that are too large, or that the real one lacks, and can choose the wrong order."], "structure": {"cell": {"a": 3.984, "c": 11.998}, "sites": [["Mn", "1a", 0, 0, 0], ["Pt", "1c", 0.5, 0.5, 0], ["Pt", "2e", 0, 0.5, 0.5], ["Pt", "2h", 0.5, 0.5, 0.3317], ["Pt", "4i", 0, 0.5, 0.1598], ["Sn", "2g", 0, 0, 0.3273]], "relaxed_in": "r²SCAN", "starting_structure": "a calculated one from the Alexandria database"}, "values": {"mean_charges_e": {"Mn": 1.13, "Pt": -0.4, "Sn": 1.24}, "charges_of_unlike_sites_e": {"Pt1": -0.32, "Pt2": -0.39, "Pt3": -0.45, "Pt4": -0.41}, "mean_basin_volumes_Å3": {"Mn": 9.7, "Pt": 17.1, "Sn": 13.4}}, "ground_state": {"method": "r²SCAN", "program": "our DFT code", "energy_above_hull_meV_per_atom": 8, "magnetic_order": "ferromagnetic"}, "run_times": {"this_property": ["Our DFT code, r²SCAN single point with Bader charges (12 atoms, 648 k-points, spin-polarised): 40 s on 16 vCPUs (AMD EPYC)."]}}